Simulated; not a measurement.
{"reaction": "[B(OtBu)3]2 → 2 B(OtBu)3", "what": "Splitting the dimer of tris(tert-butoxy)borane, in the gas", "ligands": {"OtBu": "tert-butoxo"}, "about": "Each species is calculated as one uncharged molecule in vacuum, in its lowest form found, whatever its form in a real solid, liquid or vapour. Molecules are chosen to fill series, and some have never been made.", "series": ["Splitting the dimer of M(OtBu)3, in the gas", "Splitting the dimer of BZ3, in the gas"], "method": {"program": "The DFT code, in Gaussian basis sets, with all electrons and scalar relativity (X2C).", "structures": "Shapes, conformers and spins were searched with the learned potential OrbMol-v2. The lowest few of each spin were then relaxed in PBE0-D3(BJ), which also gave the harmonic vibrations. That used x2c-TZVPPall on C and H, and the energies' basis on other atoms.", "energies": "Single points on those structures, each with a search for lower electronic states, in x2c-TZVPPall (quadruple zeta from K on) with added diffuse functions, and with no counterpoise correction. Open shells are unrestricted, and so is a singlet where that lowers it. Each species has the spin that is lowest in ωB97M-V, which is the main method. ωB97M(2) is a double hybrid.", "thermal_terms": "An ideal gas at 1 bar, of rigid rotors with PBE0-D3(BJ)'s unscaled harmonic vibrations. The entropy of modes under about 100 cm⁻¹ is damped by Grimme's formula. Only one conformer counts, so entropies and free energies of floppy molecules are rough. All the methods share these terms, and the spin–orbit shift.", "charges_and_bond_orders": "Intrinsic charges and spin populations come from the DFT code's own form of intrinsic atomic orbitals, and bond orders are Wiberg–Mayer indices in similar orbitals.", "spin_orbit_coupling": "Only degenerate radicals' first-order lowering is counted, from their PBE0 orbitals, or for a free atom from the DFT code's built-in PBE atom."}, "check_against_measurements": "This reaction counts as unchecked, as the check had too few cases like it. On 20 measured enthalpies of splitting dimers (halides of Li, Na, K, Al, Ga, In, Sn and Fe, and Al2Me6), ωB97M-V is off by a mean of 5 kJ/mol (3.1%), and passes the marks that were set beforehand.", "check_of_the_search": "Of 139 random reactions that were searched again, with 2.5 times the effort and other random starts, 0 of 263 species and 2 of 32 saddles came out over 4 kJ/mol lower. The largest fall in a barrier was 41 kJ/mol (13%). The reaction enthalpies moved by a mean of 0.1 kJ/mol (0.04%). That leaves out 1 whose repeat hadn't ended.", "products_less_reactants": {"enthalpy_at_298_K_kJ_per_mol": {"ωB97M-V": 30.1, "PBE0-D3(BJ)": 26.8, "r²SCAN-D4": 23.7, "ωB97M(2)": 24.7}, "agreement": "The 4 values agree on its sign. They span 6 kJ/mol, or 21% of ωB97M-V's.", "its_parts_kJ_per_mol": {"ωB97M-V electronic energy": 36.0, "spin–orbit shift": 0.0, "PBE0-D3(BJ) zero-point energy": -3.1, "heating to 298 K": -2.8}, "PBE0-D3(BJ)_entropy_at_298_K_J_per_mol_K": 192, "ωB97M-V_Gibbs_energy_at_1_bar_kJ_per_mol": {"298 K": -27, "500 K": -70, "700 K": -114}, "D3(BJ)_dispersion's_part_of_PBE0's_value_kJ_per_mol": 37.9}, "ceilings_on_the_rate": {"method": "A rough ceiling, as no path was searched: the equilibrium constant, times the rate at which the two products would rejoin if every collision of hard spheres 5 Å across did so, and at most kT/h. A barrier to rejoining, a change of spin or the need to line up makes the real rate lower, perhaps by powers of ten. It's the forward rate alone, in the high-pressure limit, so a small molecule at a reactor's pressure can be far slower, and a surface far faster. The rates aren't checked against measurements, and an error of 10 kJ/mol changes one 8-fold at 300 °C. The methods share their entropies, whose error can be tenfold too, and isn't in the spread.", "200 °C": "In every method it's at the cap that kT/h sets, 10^13.0 per s, so the energies don't limit it.", "300 °C": "In every method it's at the cap that kT/h sets, 10^13.1 per s, so the energies don't limit it.", "400 °C": "In every method it's at the cap that kT/h sets, 10^13.1 per s, so the energies don't limit it."}, "species": [{"species": "[B(OtBu)3]2", "name": "tris(tert-butoxy)borane dimer", "formula": "C24H54B2O6", "spin": "singlet", "starts_relaxed": {"by the learned potential": 80, "by DFT, until clearly higher": 3}, "in_PBE0-D3(BJ)": {"bonds_to_the_centre": [{"ligand": "OtBu", "count": 6, "distances_Å": {"B–O": 1.365}, "bond_order": 1.08, "relaxed_force_constant_N_per_m": 585, "ligand's_intrinsic_charge_e": -0.21}], "angles_degrees": {"O–B–O": [120]}, "distance_between_the_centres_Å": 4.775, "bond_order_between_the_centres": 0.0, "centre's_charge_e": {"intrinsic": 0.64, "Bader": 2.38}, "dipole_moment_D": 0.0, "highest_filled_level_eV": -7.78, "orbital_gap_eV": 7.54, "zero_point_energy_kJ_per_mol": 2024.0, "entropy_at_298_K_J_per_mol_K": 974, "strongest_harmonic_infrared_bands_[cm⁻¹,km/mol]": [[1222, 804], [1388, 877], [1406, 762], [1419, 1052], [3138, 398]], "atoms_Å": "B 0.000 0.000 0.000; C 1.421 -1.857 1.995; C 1.944 -1.456 0.624; C 3.428 -1.136 0.699; C 1.699 -2.553 -0.401; O 1.329 -0.228 0.212; H 1.592 -1.053 2.714; H 0.353 -2.069 1.952; H 1.938 -2.750 2.350; H 3.992 -2.009 1.032; H 3.801 -0.836 -0.281; H 3.604 -0.319 1.401; H 2.299 -3.431 -0.156; H 1.983 -2.208 -1.396; H 0.649 -2.840 -0.418; C -2.779 -2.410 0.039; C -2.314 -0.964 -0.033; C -2.840 -0.181 1.160; C -2.764 -0.338 -1.344; O -0.884 -1.040 0.031; H -2.421 -2.877 0.958; H -2.391 -2.975 -0.809; H -3.868 -2.465 0.023; H -2.497 -0.636 2.091; H -3.932 -0.183 1.161; H -2.496 0.851 1.124; H -2.498 0.717 -1.382; H -3.847 -0.430 -1.448; H -2.293 -0.848 -2.185; C 0.818 2.695 1.231; C 0.316 2.480 -0.189; C -0.673 3.571 -0.568; C 1.467 2.452 -1.182; O -0.443 1.266 -0.254; H -0.019 2.698 1.931; H 1.513 1.905 1.515; H 1.333 3.654 1.308; H -1.523 3.567 0.116; H -1.044 3.411 -1.581; H -0.197 4.552 -0.525; H 2.217 1.722 -0.886; H 1.937 3.436 -1.234; H 1.099 2.194 -2.176; B 0.641 -0.701 -4.680; C -2.787 0.435 -5.379; C -1.303 0.754 -5.304; C -1.058 1.851 -4.279; C -0.780 1.155 -6.675; O -0.688 -0.473 -4.892; H -3.160 0.134 -4.399; H -2.963 -0.382 -6.081; H -3.351 1.307 -5.712; H -1.658 2.730 -4.524; H -0.009 2.139 -4.262; H -1.342 1.506 -3.284; H -1.297 2.048 -7.030; H 0.288 1.368 -6.632; H -0.951 0.352 -7.394; C 3.481 -0.520 -5.840; C 2.955 0.263 -4.647; C 3.405 -0.364 -3.336; C 3.420 1.708 -4.719; O 1.525 0.338 -4.711; H 3.136 -1.553 -5.804; H 3.137 -0.065 -6.771; H 4.573 -0.519 -5.841; H 3.139 -1.418 -3.298; H 4.488 -0.272 -3.232; H 2.934 0.146 -2.495; H 3.032 2.274 -3.871; H 4.509 1.763 -4.703; H 3.061 2.176 -5.638; C -0.826 -3.154 -3.498; C 0.325 -3.182 -4.491; C -0.177 -3.396 -5.911; C 1.313 -4.273 -4.112; O 1.084 -1.967 -4.426; H -1.576 -2.423 -3.794; H -0.458 -2.895 -2.504; H -1.297 -4.138 -3.446; H -0.872 -2.607 -6.195; H 0.660 -3.400 -6.611; H -0.692 -4.356 -5.988; H 1.685 -4.112 -3.099; H 0.838 -5.254 -4.155; H 2.164 -4.268 -4.796"}}, {"species": "B(OtBu)3", "name": "tris(tert-butoxy)borane", "formula": "C12H27BO3", "spin": "singlet", "starts_relaxed": {"by the learned potential": 48, "by DFT, until clearly higher": 1}, "in_PBE0-D3(BJ)": {"bonds_to_the_centre": [{"ligand": "OtBu", "count": 3, "distances_Å": {"B–O": 1.365}, "bond_order": 1.08, "relaxed_force_constant_N_per_m": 587, "ligand's_intrinsic_charge_e": -0.21}], "angles_degrees": {"O–B–O": [120]}, "centre's_charge_e": {"intrinsic": 0.64, "Bader": 2.38}, "dipole_moment_D": 0.0, "highest_filled_level_eV": -7.86, "orbital_gap_eV": 7.63, "zero_point_energy_kJ_per_mol": 1010.4, "entropy_at_298_K_J_per_mol_K": 583, "strongest_harmonic_infrared_bands_[cm⁻¹,km/mol]": [[1221, 542], [1387, 538], [1403, 502], [1421, 510], [3138, 151]], "atoms_Å": "B 0.000 0.000 0.000; C 1.931 -2.171 -1.028; C 0.700 -1.649 -1.754; C -0.065 -2.803 -2.381; C 1.075 -0.631 -2.819; O -0.218 -1.071 -0.818; H 2.489 -1.354 -0.574; H 2.585 -2.695 -1.729; H 1.636 -2.874 -0.247; H 0.552 -3.318 -3.119; H -0.965 -2.436 -2.876; H -0.362 -3.521 -1.615; H 0.176 -0.245 -3.302; H 1.699 -1.099 -3.583; H 1.625 0.202 -2.383; C -3.066 -0.025 -0.317; C -2.299 -0.126 0.993; C -2.209 -1.566 1.473; C -2.962 0.738 2.054; O -0.986 0.428 0.841; H -2.602 -0.639 -1.086; H -4.095 -0.360 -0.175; H -3.088 1.011 -0.659; H -1.736 -2.196 0.721; H -1.626 -1.619 2.394; H -3.208 -1.956 1.678; H -3.980 0.396 2.247; H -2.397 0.692 2.986; H -3.000 1.778 1.726; C 0.707 2.966 0.453; C 1.600 1.773 0.763; C 1.563 1.424 2.243; C 3.027 2.063 0.330; O 1.204 0.642 -0.023; H 1.068 3.851 0.981; H -0.319 2.771 0.759; H 0.722 3.177 -0.618; H 1.954 2.254 2.834; H 0.545 1.214 2.567; H 2.183 0.546 2.436; H 3.062 2.285 -0.738; H 3.429 2.919 0.875; H 3.665 1.199 0.523"}}], "notes_on_the_results": {"remarks": ["The lowest dimer found is a loose pair, with no bonded bridge."]}, "run_times": ["search over shapes, conformers and spins, with the learned potential OrbMol-v2, 2 runs (43 to 86 atoms): 226 to 2,476 s each on 4 vCPUs (AMD EPYC).", "PBE0-D3(BJ) relaxations and vibrations, in the DFT code (86 atoms): 83 s on one H200.", "single points in four functionals, with PBE0's charges and bond orders, in the DFT code (86 atoms): 61 s on one H200.", "PBE0-D3(BJ) relaxations and vibrations, in the DFT code (43 atoms): 307 s on 16 vCPUs (AMD EPYC).", "single points in four functionals, with PBE0's charges and bond orders, in the DFT code (43 atoms): 235 s on 16 vCPUs (AMD EPYC)."]}